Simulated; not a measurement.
{"formula": "PtSiS", "space_group": "Pca2_1", "property": "piezoelectric response", "method": {"name": "r²SCAN, from the Berry phases and stresses of strained cells, the Born charges and the vibrations at Γ, at 0 K", "program": "dft", "known_error": "In our tests of r²SCAN on three crystals like wurtzite, d₃₃ was 2 to 20% from the measured one, and a soft crystal's coefficients, or those whose electrons' and atoms' parts largely cancel, can be much further off."}, "notes": ["The coefficients are the independent ones of one domain, in Voigt's notation, with x along a and y in the plane of a and b. e is for a held strain, and d for a free crystal. Both change sign in the inverted crystal.", "The values leave out spin–orbit coupling.", "The remaining notes are on the crystal's structure and ground state.", "The gap in r²SCAN is typically 20 to 30% too narrow, by our tests."], "values": {"largest_longitudinal_e_C_per_m2": 0.31, "largest_longitudinal_d_pC_per_N": 1.6, "largest_shear_d_pC_per_N": 3.1, "size_of_hydrostatic_d_pC_per_N": 0.4, "largest_longitudinal_g_mV_m_per_N": 10.1, "largest_thickness_coupling_k2_percent": 0.2, "largest_shear_thickness_coupling_k2_percent": 0.4, "largest_clamped_film_e31f_C_per_m2": 0.33, "largest_harvesting_figure_GPa": 0.66, "e_C_per_m2": {"e15": 0.23, "e24": 0.09, "e31": 0.33, "e32": -0.14, "e33": 0.01}, "d_pC_per_N": {"d15": 3.1, "d24": 1.3, "d31": 1.2, "d32": -0.7, "d33": -0.1}, "elastic_constants_GPa": {"C11": 325, "C12": 76.4, "C13": 75.3, "C22": 305, "C23": 68.9, "C33": 336, "C44": 71.2, "C55": 73.5, "C66": 74.9}}, "structure": {"cell": {"a": 5.799, "b": 5.886, "c": 5.746}, "sites": [["Pt", "4a", 0.0119, 0.2383, 0], ["Si", "4a", 0.1074, 0.1322, 0.3893], ["S", "4a", 0.1112, 0.6408, 0.1032]], "relaxed_in": "r²SCAN", "starting_structure": "a calculated one from the Alexandria database"}, "ground_state": {"method": "r²SCAN", "program": "dft", "energy_above_hull_meV_per_atom": 0, "magnetic_order": "none"}, "notes_on_the_results": {"notes": ["The longitudinal e is largest in size along (x, y, z) = (0.81, 0.00, 0.58), at +0.31 C/m². Of that, −0.13 comes from the electrons with the atoms held, and +0.44 from the atoms' shifts.", "A plate's most nearly longitudinal thickness vibration has a coupling k² of up to 0.2%, with the plate's normal along (x, y, z) = (0.80, 0.00, 0.61). Along it, the static permittivity with the cell held is 18.2, and the stiffness against stretching is 279 GPa. A shear thickness vibration's k² is up to 0.4%, with the normal along a. Its motion is along (x, y, z) = (0.00, 0.00, 1.00), with an e of 0.23 C/m² in size and a stiffness at zero field of 73.5 GPa. The static permittivity along that normal is 17.9.", "In a film that its substrate holds in the plane, the transverse coefficient e₃₁,f, which is the charge on its faces for a stretch in the plane, is up to 0.33 C/m² in size, with the film's normal along c. With that normal, e₃₁,f is +0.33 C/m² for a stretch along (x, y, z) = (1.00, 0.00, 0.00), against −0.14 for one across that. Of the +0.33, −0.48 comes from the electrons with the atoms held, and +0.81 from the atoms' shifts, to which the vibration at 356 cm⁻¹ (91% Si, by kinetic energy) gives +0.56. The harvesting figure e₃₁,f²/ε is up to 0.66 GPa, with the normal along c, where the film's relative permittivity is 18.8.", "In size, the largest longitudinal d is 1.6 pC/N, along (x, y, z) = (0.82, 0.00, 0.57). The largest voltage coefficient g of a plate with electrodes on its faces, which is d over the free crystal's permittivity, both along its normal, is 10.1 mV m/N, along (x, y, z) = (0.82, 0.00, 0.57). The largest shear coefficient of any cut is 3.1 pC/N in size, with the field along a, and the shear in a plane that contains the field. The hydrostatic coefficient, which is the polarisation that an equal pressure on all sides gives, is 0.4 pC/N in size. For a field along the polar axis, in whichever sense gives the larger result, the least of the three principal strain coefficients is −0.7 pC/N. That is no further from zero than its error of 0.8 pC/N, so its sign isn't settled."]}, "run_times": {"this_property": ["r²SCAN DFPT Γ-point phonons, permittivity and Born charges with their ground state (12 atoms, 96 k-points, further k-points of its own for the field's response): 49 s on 16 vCPUs (AMD EPYC).", "r²SCAN single point with Berry-phase polarisation, 7 runs (12 atoms, 6×6×6 k-mesh): 25 to 37 s each on 4 vCPUs (AMD EPYC), summing to 3.8 min.", "Together these used 28 vCPU-minutes."]}}